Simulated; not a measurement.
{"formula": "Zn2MnWO6", "space_group": "P2_1/c", "property": "magnetic ground state among collinear orders", "method": {"name": "r²SCAN+U (U = 1.7 eV on Mn and 3 eV on W)", "program": "dft", "known_error": "On oxides and halides with a U in our tests, it told rightly whether a magnet has a net moment or is an antiferromagnet in 158 of 184, missed measured ordered moments by 0.3 μB on average, and gave an order to 10 of 11 that really have none. Its competing phases and elements may have used any of our builds. Put on one zero, their energies agreed within 0.13 meV per atom in nine of ten, but about one magnetic run in fifty ended in another state."}, "notes": ["The moments are spins alone, and a site's is that within a sphere whose radius is about 0.4 of its atom's shortest bond.", "The values with spin–orbit coupling rest on a further run, with no atom moved and the spins started along c. All the others leave it out.", "In our tests on oxides of divalent Mn or Ni, the gap in r²SCAN with a U was mostly too narrow, by up to 1.8 eV.", "With spin–orbit coupling a gap in r²SCAN+U is usually too narrow, so it needn't be nearer the real one than the gap without."], "caution": "Some of these results are doubtful; see the notes after them.", "values": {"magnetic_order": "antiferromagnetic", "kind_of_order_is_decided_in_this_method": true, "net_moment_μB_per_formula_unit": 0.0, "site_moments_μB": {"Mn": [4.12, -4.12]}, "with_spin_orbit": {"sizes_of_spin_moments_μB": {"Mn": 4.11}}, "without_it_on_the_same_k_points": {"sizes_of_spin_moments_μB": {"Mn": 4.12}}, "list_of_orders": [{"order": "the ground state's order (spins opposed in half of the Mn–Mn pairs at 5.24 Å and all at 5.35 Å)", "energy_meV_per_magnetic_atom": -3.5}, {"order": "spins opposed in half of the Mn–Mn pairs at 5.24 Å and none at 5.35 Å", "energy_meV_per_magnetic_atom": -3.0}, {"order": "spins opposed in half of the Mn–Mn pairs at 5.24 Å and half at 5.35 Å", "energy_meV_per_magnetic_atom": -2.6}, {"order": "spins opposed in all of the Mn–Mn pairs at 5.24 Å and half at 5.35 Å", "energy_meV_per_magnetic_atom": -2.3}, {"order": "parallel spins", "energy_meV_per_magnetic_atom": 0}]}, "structure": {"cell": {"a": 5.244, "b": 5.235, "c": 9.324, "beta": 122.7}, "sites": [["Zn", "4e", 0.2231, 0.0249, 0.7384], ["Mn", "2a", 0, 0, 0], ["W", "2d", 0.5, 0, 0.5], ["O", "4e", 0.1541, 0.1044, 0.2729], ["O", "4e", 0.234, 0.6607, 0.0524], ["O", "4e", 0.4469, 0.191, 0.0881]], "relaxed_in": "r²SCAN+U (U = 1.7 eV on Mn and 3 eV on W)", "starting_structure": "a calculated one from the Alexandria database"}, "ground_state": {"method": "r²SCAN+U", "program": "dft", "energy_above_hull_meV_per_atom": 101}, "notes_on_the_results": {"notes": ["By their coarse meshes of k-points, the list's energies can be several meV off.", "Another structure of this formula, one from the Materials Project in space group R3, lies 32 meV per atom below the crystal.", "Spins are opposed in half of the Mn–Mn pairs at 5.24 Å and in all at 5.35 Å. The spins form alternating (1 0 −2) layers, 4.3 Å apart.", "This is the lowest state found from eight collinear starts. The list's distances and energies, per Mn, are from rougher runs with fewer k-points, on the structure relaxed from parallel spins. With the full k-points, and relaxed only where that promised a gain, this state lies 3.5 meV per Mn below parallel spins. Relaxing this order promised next to no gain, so its structure is the one to which the parallel start relaxed. The list leaves out further states, from −1.3 up.", "The ground state's band edges weren't searched for again with spin–orbit coupling, so its gap with that may be too wide."]}}